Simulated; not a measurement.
{"formula": "NiAu", "space_group": "P4/nmm", "property": "optical response and colour of a metal", "method": {"name": "r²SCAN", "program": "our DFT code", "known_error": "In our tests on 21 metals, its reflectance near 633 nm missed the measured one by 4 percentage points in the median, but by 19 to 28 in copper, TiN and AuAl₂, and in an earlier test by 38 in VN."}, "notes": ["The spectrum is that of independent particles, without local fields or spin–orbit coupling. The free electrons' damping isn't calculated, but taken as 0.1 eV. The transitions between bands are smeared by 0.1 eV, and their lifetimes, which would smooth peaks and dips, are left out.", "A reflectance is a flat surface's at normal incidence, and the colour is that of its mirror reflection in daylight. They and ε are means over polarisations. The film is free-standing and has that mean ε, and the sunlight is AM1.5G. The sphere is far smaller than the wavelength, and a value for a range is a mean over photon energy.", "r²SCAN puts the filled d bands of Au too high, so any transitions from them begin too low, in a true metal by some tenths of an eV. These are the figures of the magnetic order that is given, and can change much with that order. The plasma energy and colour can be far off if the moments are false.", "The lowest plasmon is taken as the first energy at which ε₁ rises through zero with an ε₂ under 2, or under 5 if that zero is sharp.", "The remaining notes are on the crystal's structure and ground state.", "r²SCAN can give a metal moments that are too large, or that the real one lacks, and can choose the wrong order."], "caution": "The crystal's structure or ground state is in some doubt; see the notes after the results.", "values": {"unscreened_plasma_energy_of_free_electrons_eV": 5.08, "least_unscreened_plasma_energy_over_polarisations_eV": 4.99, "polarisation_of_plasmon_and_onset": "none, as they are those of the mean ε", "lowest_plasmon_eV": null, "interband_onset_eV": null, "reflectance_percent": {"450 nm": 57, "550 nm": 66, "633 nm": 72, "650 nm": 73}, "permittivity_at_633_nm": {"ε1": -15, "ε2": 15}, "interband_ε2": {"0.5 eV": 107, "0.75 eV": 74, "1 eV": 49, "1.25 eV": 38, "1.5 eV": 26, "2 eV": 14, "3 eV": 9.2, "5 eV": 5.7}, "plasmonic_quality_−ε1/ε2_at_633_nm": 0.98, "colour_CIELAB": {"L*": 85, "a*": 1, "b*": 9, "C*": 9}, "sunlight_absorbed_by_an_opaque_piece_percent": 28, "daylight_through_a_10_nm_film_percent": 29, "width_of_hyperbolic_range_eV": 0.0, "absorption_of_a_small_sphere_in_water_um2_per_um3": {"400 to 700 nm": 21, "700 to 1350 nm": 3.1}, "mean_interband_ε2_from_800_to_2500_nm": 54}, "structure": {"origin_choice": 2, "cell": {"a": 2.808, "c": 7.148}, "sites": [["Ni", "2c", 0.25, 0.25, 0.0933], ["Au", "2c", 0.25, 0.25, 0.6558]], "relaxed_in": "r²SCAN", "starting_structure": "a calculated one from the Alexandria database"}, "ground_state": {"method": "r²SCAN", "program": "our DFT code", "energy_above_hull_meV_per_atom": 87, "magnetic_order": "antiferromagnetic", "kind_of_order_is_decided_in_this_method": false}, "repeats": [{"of": "a metal's optical spectrum", "report": ["Where the record gives no value, any figure that this repeat has for it isn't a value either.", "Optical spectrum by independent particles, in VASP with r²SCAN, on the structure that r²SCAN relaxed in our DFT code, without local fields or spin–orbit coupling. It takes from our DFT code what the highest bands add to ε₁. The free electrons' damping isn't calculated, but taken as 0.1 eV. VASP smears the transitions by 0.25 eV, against 0.1 in our DFT code, so more of the lowest ones' absorption can show at 0.5 eV.", "The free electrons' plasma energy is 4.82 eV (5.0 across c and 4.4 along c). The plasmon is given for light polarised across c, where the crystal conducts best. That polarisation's ε₁ first rises through zero at 9.04 eV, but with an ε₂ of 2.7 that is too damped to count as a plasmon. With such a loss a zero counts only if its width is under a fifth of its energy, and this one's width is 6.43 eV. That polarisation has no plasmon up to 24 eV.", "The transitions between bands give a mean ε₂ of 129 at 0.5 eV, 51 at 1 eV, 15 at 2 eV, 9.2 at 3 eV and 5.8 at 5 eV. For light polarised across c, their ε₂ is already over 1 at 0.3 eV, the lowest energy that is looked at, so no onset is given.", "At 633 nm (1.96 eV) the mean ε is −14 + 16i, so that −ε₁/ε₂ is 0.90, and a flat surface reflects 71%, as a mean over polarisations. By axis it reflects 70% across c and 73% along c, a contrast of 3 points.", "It reflects 56% at 450 nm, 66% at 550 nm and 72% at 650 nm. In daylight that is a lightness L* of 85, with a* = 1 (red is positive and green negative) and b* = 8 (yellow is positive and blue negative), for a chroma of 8.", "An opaque piece absorbs 29% of sunlight (AM1.5G), and a free film 10 nm thick, with its ε averaged over directions, would pass 29% of daylight.", "A sphere of it in water, far smaller than the wavelength, has a cross-section for absorption, in μm² for each μm³, of 21 from 400 to 700 nm and 3.2 from 700 to 1350 nm, as means over photon energy. It has no strong, clear peak between 0.5 and 5 eV, but rises to 77 by 5 eV. The sphere's plasmon needs ε₁ near −3.5 and a small ε₂.", "From 800 to 2500 nm the transitions between bands give a mean ε₂ of 57. Within that range their ε₂ is 129 at 0.5 eV, 72 at 0.75 eV, 51 at 1 eV, 38 at 1.25 eV and 26 at 1.5 eV.", "From 5.81 eV to 6.04 eV, ε₁ is negative for one polarisation and positive for another. But to count as hyperbolic it has to be larger in size than ε₂ in both, and no such range is 0.05 eV wide. Within that stretch it comes nearest at 5.92 eV, where ε is −0.36 + 5.0i across c and 0.04 + 4.8i along c.", "These values are from the mean of the spectra on several k-meshes, whose plasma energies are 4.8, 4.8 and 4.8 eV."]}], "notes_on_the_results": {"notes": ["The free electrons' plasma energy is 5.08 eV (5.1 across c and 5.0 along c). The mean ε₁ first rises through zero at 9.06 eV, but with an ε₂ of 2.8 that is too damped to count as a plasmon. With such a loss a zero counts only if its width is under a fifth of its energy, and this one's width is 8.44 eV. The mean ε has no plasmon up to 24 eV.", "The mean ε₂ of the transitions between bands is already over 1 at 0.3 eV, the lowest energy that is looked at, so no onset is given.", "At 633 nm, depending on the polarisation, it reflects 71% across c and 74% along c, a contrast of 3 points.", "The absorption of a small sphere of it in water has no strong, clear peak between 0.5 and 5 eV, but rises to 79 μm² per μm³ by 5 eV. The sphere's plasmon needs ε₁ near −3.5 and a small ε₂.", "From 6.19 eV to 6.42 eV, ε₁ is negative for one polarisation and positive for another. But to count as hyperbolic it has to be larger in size than ε₂ in both, and no such range is 0.05 eV wide. Within that stretch it comes nearest at 6.32 eV, where ε is −0.26 + 4.7i across c and 0.06 + 4.7i along c.", "The remaining notes are on the crystal's structure and ground state.", "The magnetic order is undecided, since the lowest states are too close to rank with confidence."]}, "run_times": {"this_property": ["Our DFT code, r²SCAN single point with independent-particle optics (8 atoms, 1,944 k-points, 972-point k-mesh for the optics, 132 bands, k·p interpolation between the k-points, spin-polarised): 2.5 min on 16 vCPUs (Intel Xeon)."]}}